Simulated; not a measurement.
{"series": "The Si vacancy on Zr2Si (CuAl2 type)", "what_changes": "the face", "about": "These values are gathered from the members' own records, and the series may have further members that aren't given here. A pair of members is compared in the methods that have both. The methods disagree on it if two put it in opposite orders, each by more than any stated margin, and it's otherwise too close to tell if one is within that margin. Signs are counted likewise. A percentage is null where the mean size is within the margin. Agreement between methods doesn't show that they're right.", "quantities": [{"quantity": "its migration barrier in the easiest direction, in eV", "methods_and_checks": ["Plane-wave DFT, on the structures of each member's meta-GGA, which began from a learned potential's search. PBEsol and RPBE are single points. A migration barrier is the highest saddle of the lowest route found on which the defect advances without end, over the lowest form that has the same atoms, which needn't lie on that route. The faces are bare and relaxed, and are ideal cuts unless a note says otherwise. A plane's energy here is the mean of an ideal cut's two sides, so a single face of another plane can be lower. This method missed its lab check. The main method differed from 11 measured barriers of a metal's own adatom, on faces of Al, Cu, Ir, Rh and W, by 22% on average (9 too high), and gave no value for 1 more. Our limit for passing is 20%. Vacancies, formation energies and compounds' faces are unchecked."], "members": [{"member": "(101)"}, {"member": "(110)"}, {"member": "(211)"}]}, {"quantity": "its activation energy in the easiest direction, with its effective formation from the bulk at the exact composition, in eV", "methods_and_checks": ["Plane-wave DFT, on the structures of each member's meta-GGA, which began from a learned potential's search. PBEsol and RPBE are single points. A migration barrier is the highest saddle of the lowest route found on which the defect advances without end, over the lowest form that has the same atoms, which needn't lie on that route. The faces are bare and relaxed, and are ideal cuts unless a note says otherwise. A plane's energy here is the mean of an ideal cut's two sides, so a single face of another plane can be lower. This method missed its lab check. The main method differed from 11 measured barriers of a metal's own adatom, on faces of Al, Cu, Ir, Rh and W, by 22% on average (9 too high), and gave no value for 1 more. Our limit for passing is 20%. Vacancies, formation energies and compounds' faces are unchecked."], "members": [{"member": "(101)"}, {"member": "(110)"}, {"member": "(211)"}]}]}